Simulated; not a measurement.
{"formula": "Zn2TeSe", "space_group": "P-4m2", "property": "point defect", "of": {"defect": "Se on Te's site"}, "method": {"name": "r²SCAN+rVV10 supercell at one k-point, searched from several starting structures in PBEsol, corrected for its size, and set against HSE06's band edges", "program": "VASP 6.6.1, with our DFT code for the band edges and the permittivity, and pydefect 0.10.1 for the correction", "known_error": "This sort of defect wasn't checked systematically, but donors' levels deeper than 0.1 eV were 0.4 eV from measured ones on average, and anion vacancies' 0.6 eV; formation energies were 0.5 eV off for Schottky and Frenkel pairs, nearly all in halides, and a like calculation of neutral oxygen vacancies was 0.8 eV off."}, "notes": ["Charges from +2 to −2 were calculated, in a supercell of 48 atoms whose images lie 11.0 Å apart. There, at one mean-value k-point, away from Γ, VASP relaxed eleven defect structures with PBEsol, and then, with r²SCAN+rVV10, the best at each charge that the defect held. A relaxation stops, often at its first step in the second functional, once it is predicted to gain under 4 meV more in the first or 8 meV in the second, and that gain is counted. One that runs out of steps may have up to 50 meV left. The size correction (after Kumagai and Oba) uses a static permittivity of 9.9 to 10.1 by axis.", "An electron that might trap itself beside it wasn't sought. Only the nearest neighbours are listed, so longer bonds may be left out.", "The remaining notes are on the crystal's structure and ground state.", "The gap in r²SCAN+rVV10 is typically 20 to 30% too narrow, by our tests.", "With spin–orbit coupling a gap in r²SCAN+rVV10 is usually too narrow, so it needn't be nearer the real one than the gap without."], "caution": "The crystal's structure or ground state is in some doubt; see the notes after the results.", "values": {"host_band_gap_eV": 1.99, "stable_charges": [0], "transition_levels": [], "formation_energy_with_fermi_level_at_valence_band_top_eV": {"0": -0.07}, "formation_energy_with_fermi_level_in_mid_gap_eV": -0.07, "growth_for_these_energies": {"favours_the_defect": "most", "chemical_potentials_from_elements_at_0_K_eV": {"Se": -1.66, "Te": -1.07}, "in_equilibrium_with": ["the phases into which the crystal would decompose, in its place", "solid ZnSe from the Materials Project"]}}, "structure": {"cell": {"a": 4.152, "c": 5.847}, "sites": [["Zn", "2g", 0, 0.5, 0.2686], ["Te", "1a", 0, 0, 0], ["Se", "1c", 0.5, 0.5, 0.5]], "relaxed_in": "r²SCAN+rVV10", "starting_structure": "an ordered model of a disordered alloy, made by putting other elements into a structure from the Materials Project or the Crystallography Open Database and relaxing it with the learned potential PET-OMat"}, "ground_state": {"method": "r²SCAN+rVV10", "program": "our DFT code", "energy_above_hull_meV_per_atom": 25, "magnetic_order": "none"}, "repeats": [{"of": "the study of a defect", "report": ["With r²SCAN+rVV10, our DFT code recomputed the charge states that are stable or nearly so, on VASP's structures, with its own PAW files and elemental energies. The conditions of growth, the permittivity and HSE06's shift of the band edges weren't recomputed. Our DFT code's orbitals weren't examined, so VASP's runs decide which states count, and which of them move with a band edge. VASP's values are in brackets. Counting from the valence-band top, it has no level in the gap. The defect's formation energy in mid-gap is −0.04 eV (−0.07 eV).", "VASP finds no donor level, and the states that our DFT code repeated give none. VASP finds no acceptor level, and the states that our DFT code repeated give none."], "run_times": {"this_calculation": ["Our DFT code, r²SCAN+rVV10 single point, 2 runs (48 atoms, 1 k-point): 25 to 26 s each on 4 vCPUs (AMD EPYC).", "Our DFT code, r²SCAN+rVV10 single point with band energies, 2 runs (4 atoms, 245 k-points): 8 s (bands at 26 k-points) and 9 s (bands at 4 k-points) on 4 vCPUs (AMD EPYC).", "Together these used 4.5 vCPU-minutes."]}}], "notes_on_the_results": {"notes": ["Aligned by the mean electrostatic potential, HSE06's valence-band top lies 0.27 eV below r²SCAN+rVV10's, and its conduction-band bottom 0.25 eV above r²SCAN+rVV10's, whose gap is 1.46 eV with the supercell's settings. These values leave out spin–orbit coupling, which narrows the ground state's gap by 0.23 eV. Unless it is said below, a deep level stays put while those edges move, so its depth changes by that edge's shift.", "The defect is neutral at every Fermi level, with no level in the gap.", "At a charge of 0, it has 4 Zn at 2.47 Å, where Te had 4 Zn at 2.60 Å.", "These energies put the crystal 25 meV per atom above its competing phases of other formulas, which is within the functional's error, so it is taken as level with them, which narrows the chemical potentials' range or fixes them.", "When neutral it costs about nothing, so it mixes freely with the host.", "The remaining notes are on the crystal's structure and ground state.", "Another structure of this formula, one from Alexandria in space group I-42d, lies 11 meV per atom below the crystal."]}, "run_times": {"this_property": ["Our DFT code, r²SCAN single point, 2 runs (4 atoms): 8 s (96 k-points) and 14 s (392 k-points) on 4 vCPUs (Intel Xeon).", "Our DFT code, r²SCAN single point with band energies, 3 runs (4 atoms): from 7 s (96 k-points, bands at 3 k-points) to 19 s (96 k-points, bands at 78 k-points) on 4 vCPUs (Intel Xeon), summing to 35 s.", "Our DFT code, HSE06 single point with band energies (4 atoms, 108 k-points, bands at 1 k-point): 13 s on 16 vCPUs (AMD EPYC).", "Our DFT code, r²SCAN DFPT Γ-point phonons, permittivity and Born charges with their ground state (4 atoms, 150 k-points, 968-point k-mesh for the density and further k-points of its own for the field's response): 1.9 min on 4 vCPUs (Intel Xeon).", "pydefect, finite-size charge corrections, 10 runs: 2 to 4 s each on 4 vCPUs (Intel Xeon), summing to 24 s.", "Its runs, timed or not, include those on the perfect crystal, and any on an element, but not those behind its hull of competing phases."]}}